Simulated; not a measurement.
{"series": "Permittivity and gap: perovskite AZrO₃ with 1 In for Zr and 1 F for O in 8 formula units, in the lowest arrangement found, stress-free", "what_changes": "A", "about": "These values are gathered from the members' own records, and the series may have further members that aren't given here. A pair of members is compared in the methods that have both. The methods disagree on it if two put it in opposite orders, each by more than any stated margin, and it's otherwise too close to tell if one is within that margin. Signs are counted likewise. A percentage is null where the mean size is within the margin. Agreement between methods doesn't show that they're right.", "quantities": [{"quantity": "1000 over the mean static permittivity", "methods_and_checks": ["DFT in VASP at 0 K, in small ordered cells, from structures that the learned potential PET-MAD proposed. Each functional has its own relaxations. A ferroelectric cell's permittivity is that of one frozen domain. So a dopant or strain that makes it more polar can lower it here, and yet raise it at room temperature, by bringing the Curie point nearer. No such permittivity has a check against measurements. Of the checks against measurements that bear on such cells, r²SCAN+rVV10 passed 2 and missed 1, as the members' records say. It missed the check of changes with doping and alloying. A doped cell is one arrangement in one shape of cell, either of which can decide the sign of a change."], "members": [{"member": "Ba", "note": "By formal charges, its ions' shifts give a polarisation in µC/cm² of 1.7 in r²SCAN+rVV10, 1.7 in PBEsol and 1.7 in the LDA. Its own record lists a doubt.", "r²SCAN+rVV10": 24.7, "PBEsol": 22.0, "LDA": 24.6}, {"member": "Sr", "note": "By formal charges, its ions' shifts give a polarisation in µC/cm² of 1.5 in r²SCAN+rVV10, 1.5 in PBEsol and 1.5 in the LDA. Its own record lists a doubt.", "r²SCAN+rVV10": 34.0, "PBEsol": 31.6, "LDA": 35.5}], "agreement": {"margin": 0.5, "all methods": {"on_each_member's_sign": {"agree": 2, "disagree": 0}, "on_each_pair's_order": {"agree": 1, "disagree": 0}}, "PBEsol against r²SCAN+rVV10": {"on_each_member's_sign": {"agree": 2, "disagree": 0}, "on_each_pair's_order": {"agree": 1, "disagree": 0}, "mean_difference": -2.55, "mean_absolute_difference_as_percent_of_the_mean_size": 8.7, "mean_absolute_difference_in_changes_between_members_as_percent_of_their_mean_size": 3.2}, "LDA against r²SCAN+rVV10": {"on_each_member's_sign": {"agree": 2, "disagree": 0}, "on_each_pair's_order": {"agree": 1, "disagree": 0}, "mean_difference": 0.7, "mean_absolute_difference_as_percent_of_the_mean_size": 2.7, "mean_absolute_difference_in_changes_between_members_as_percent_of_their_mean_size": 17.2}}}, {"quantity": "the permittivity between fields of ±1 MV/cm along the most polarisable axis", "methods_and_checks": ["DFT in VASP at 0 K, in small ordered cells, from structures that the learned potential PET-MAD proposed. Each functional has its own relaxations. For such cells it has no check against measurements. A doped cell is one arrangement in one shape of cell, either of which can decide the sign of a change."], "members": [{"member": "Ba", "note": "Its own record lists a doubt.", "r²SCAN+rVV10": 44.1, "PBEsol": 50.9, "LDA": 44.9}, {"member": "Sr", "note": "Its own record lists a doubt.", "r²SCAN+rVV10": 32.5, "PBEsol": 35.8, "LDA": 31.9}], "agreement": {"margin": 1.3, "all methods": {"on_each_member's_sign": {"agree": 2, "disagree": 0}, "on_each_pair's_order": {"agree": 1, "disagree": 0}}, "PBEsol against r²SCAN+rVV10": {"on_each_member's_sign": {"agree": 2, "disagree": 0}, "on_each_pair's_order": {"agree": 1, "disagree": 0}, "mean_difference": 5.05, "mean_absolute_difference_as_percent_of_the_mean_size": 13.2, "mean_absolute_difference_in_changes_between_members_as_percent_of_their_mean_size": 30.2}, "LDA against r²SCAN+rVV10": {"on_each_member's_sign": {"agree": 2, "disagree": 0}, "on_each_pair's_order": {"agree": 1, "disagree": 0}, "mean_difference": 0.1, "mean_absolute_difference_as_percent_of_the_mean_size": 1.8, "mean_absolute_difference_in_changes_between_members_as_percent_of_their_mean_size": 12.1}}}, {"quantity": "the gap, in eV", "methods_and_checks": ["DFT in VASP at 0 K, in small ordered cells, from structures that the learned potential PET-MAD proposed. Each functional has its own relaxations, but for the hybrids and any G₀W₀, which are on the r²SCAN+rVV10 structures. Of the checks against measurements that bear on such cells, HSE06 passed 1 and missed none, as the members' records say. A doped cell is one arrangement in one shape of cell, either of which can decide the sign of a change."], "members": [{"member": "Ba", "note": "Its own record lists a doubt.", "r²SCAN+rVV10": 3.7, "PBEsol": 3.19, "LDA": 3.16, "HSE06": 4.71, "dielectric-dependent hybrid": 5.09}, {"member": "Sr", "note": "Its own record lists a doubt.", "r²SCAN+rVV10": 4.08, "PBEsol": 3.56, "LDA": 3.55, "HSE06": 5.12, "dielectric-dependent hybrid": 5.62}], "agreement": {"margin": 0.02, "all methods": {"on_each_member's_sign": {"agree": 2, "disagree": 0}, "on_each_pair's_order": {"agree": 1, "disagree": 0}}, "PBEsol against r²SCAN+rVV10": {"on_each_member's_sign": {"agree": 2, "disagree": 0}, "on_each_pair's_order": {"agree": 1, "disagree": 0}, "mean_difference": -0.515, "mean_absolute_difference_as_percent_of_the_mean_size": 13.2, "mean_absolute_difference_in_changes_between_members_as_percent_of_their_mean_size": 2.6}, "LDA against r²SCAN+rVV10": {"on_each_member's_sign": {"agree": 2, "disagree": 0}, "on_each_pair's_order": {"agree": 1, "disagree": 0}, "mean_difference": -0.535, "mean_absolute_difference_as_percent_of_the_mean_size": 13.8, "mean_absolute_difference_in_changes_between_members_as_percent_of_their_mean_size": 2.6}, "HSE06 against r²SCAN+rVV10": {"on_each_member's_sign": {"agree": 2, "disagree": 0}, "on_each_pair's_order": {"agree": 1, "disagree": 0}, "mean_difference": 1.02, "mean_absolute_difference_as_percent_of_the_mean_size": 26.3, "mean_absolute_difference_in_changes_between_members_as_percent_of_their_mean_size": 7.9}, "dielectric-dependent hybrid against r²SCAN+rVV10": {"on_each_member's_sign": {"agree": 2, "disagree": 0}, "on_each_pair's_order": {"agree": 1, "disagree": 0}, "mean_difference": 1.46, "mean_absolute_difference_as_percent_of_the_mean_size": 37.7, "mean_absolute_difference_in_changes_between_members_as_percent_of_their_mean_size": 39.5}}}]}